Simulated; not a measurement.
{"formula": "Al5As3S3", "space_group": "Pmm2", "property": "infrared spectrum", "method": {"name": "r²SCAN, from the harmonic vibrations at Γ and the Born charges", "program": "dft", "known_error": "In our tests of r²SCAN on 200 measured infrared and Raman lines of 41 crystals, half of the frequencies were within 1.6% and nine in ten within 7%, soft ones worst, but no intensity was compared with a measurement."}, "notes": ["By symmetry, the optical modes are 4A2, seen in Raman spectra alone; and 10A1 + 6B1 + 10B2, seen in both Raman and infrared spectra.", "Only a few kinds of bond are examined in naming a mode's motion, so it may also stretch others.", "The lines are at their harmonic, transverse frequencies. Stability away from Γ wasn't calculated. Intensities are areas, averaged over directions and for a mole of the formula as it's written. A relative one has the largest as 100, and is null where symmetry forbids the line. Brackets give the direction of the field that is absorbed. Only the main shares of the kinetic energy are given.", "The remaining notes are on the crystal's structure and ground state.", "The gap in r²SCAN is typically 20 to 30% too narrow, by our tests."], "values": {"infrared_active_lines": 26, "strongest_line_cm-1": 373, "its_intensity_km_per_mol": 1043, "total_intensity_km_per_mol": 4837, "highest_polar_longitudinal_frequency_cm-1": 551, "lines": [{"frequency_cm-1": 64, "symmetry": "A2", "relative_intensity": null, "raman_active": true, "kinetic_energy": "As 48%, Al 32%, S 20%"}, {"frequency_cm-1": 81, "symmetry": "B1 (∥ a)", "relative_intensity": 0, "raman_active": true, "kinetic_energy": "S 62%, As 25%"}, {"frequency_cm-1": 85, "symmetry": "B2 (∥ b)", "relative_intensity": 0, "raman_active": true, "kinetic_energy": "As 38%, S 31%, Al 31%"}, {"frequency_cm-1": 100, "symmetry": "B1 (∥ a)", "relative_intensity": 0, "raman_active": true, "kinetic_energy": "As 55%, S 25%, Al 20%"}, {"frequency_cm-1": 122, "symmetry": "A1 (∥ c)", "relative_intensity": 0, "raman_active": true, "kinetic_energy": "As 35%, S 33%, Al 32%"}, {"frequency_cm-1": 123, "symmetry": "B1 (∥ a)", "relative_intensity": 3, "raman_active": true, "kinetic_energy": "Al 41%, S 40%, As 19%"}, {"frequency_cm-1": 123, "symmetry": "B2 (∥ b)", "relative_intensity": 0, "raman_active": true, "kinetic_energy": "As 56%, Al 32%"}, {"frequency_cm-1": 125, "symmetry": "A2", "relative_intensity": null, "raman_active": true, "kinetic_energy": "Al 44%, S 29%, As 27%"}, {"frequency_cm-1": 141, "symmetry": "A1 (∥ c)", "relative_intensity": 0, "raman_active": true, "kinetic_energy": "S 44%, As 35%, Al 21%"}, {"frequency_cm-1": 170, "symmetry": "B2 (∥ b)", "relative_intensity": 0, "raman_active": true, "kinetic_energy": "S 39%, As 33%, Al 27%"}, {"frequency_cm-1": 183, "symmetry": "A1 (∥ c)", "relative_intensity": 3, "raman_active": true, "kinetic_energy": "S 47%, As 36%, Al 17%"}, {"frequency_cm-1": 184, "symmetry": "B2 (∥ b)", "relative_intensity": 0, "raman_active": true, "kinetic_energy": "S 50%, As 32%, Al 18%"}, {"frequency_cm-1": 202, "symmetry": "A1 (∥ c)", "relative_intensity": 0, "raman_active": true, "kinetic_energy": "As 73%, S 21%"}, {"frequency_cm-1": 267, "symmetry": "A1 (∥ c)", "relative_intensity": 0, "raman_active": true, "kinetic_energy": "S 46%, As 29%, Al 25%"}, {"frequency_cm-1": 271, "symmetry": "B2 (∥ b)", "relative_intensity": 2, "raman_active": true, "kinetic_energy": "As 38%, S 35%, Al 27%"}, {"frequency_cm-1": 333, "symmetry": "B1 (∥ a)", "relative_intensity": 50, "raman_active": true, "kinetic_energy": "S 48%, Al 48%", "motion": "stretches Al–S"}, {"frequency_cm-1": 334, "symmetry": "A2", "relative_intensity": null, "raman_active": true, "kinetic_energy": "Al 50%, S 46%", "motion": "stretches Al–S"}, {"frequency_cm-1": 345, "symmetry": "B2 (∥ b)", "relative_intensity": 3, "raman_active": true, "kinetic_energy": "Al 78%, As 18%"}, {"frequency_cm-1": 350, "symmetry": "B1 (∥ a)", "relative_intensity": 0, "raman_active": true, "kinetic_energy": "Al 74%, As 24%"}, {"frequency_cm-1": 359, "symmetry": "B2 (∥ b)", "relative_intensity": 15, "raman_active": true, "kinetic_energy": "Al 68%, S 19%"}, {"frequency_cm-1": 360, "symmetry": "A1 (∥ c)", "relative_intensity": 58, "raman_active": true, "kinetic_energy": "Al 72%, As 27%"}, {"frequency_cm-1": 368, "symmetry": "A2", "relative_intensity": null, "raman_active": true, "kinetic_energy": "Al 74%, As 21%"}, {"frequency_cm-1": 372, "symmetry": "A1 (∥ c)", "relative_intensity": 48, "raman_active": true, "kinetic_energy": "Al 68%, S 20%"}, {"frequency_cm-1": 373, "symmetry": "B1 (∥ a)", "relative_intensity": 100, "raman_active": true, "kinetic_energy": "Al 73%, As 23%"}, {"frequency_cm-1": 381, "symmetry": "B2 (∥ b)", "relative_intensity": 49, "raman_active": true, "kinetic_energy": "Al 78%, As 21%"}, {"frequency_cm-1": 382, "symmetry": "A1 (∥ c)", "relative_intensity": 0, "raman_active": true, "kinetic_energy": "Al 92%"}, {"frequency_cm-1": 411, "symmetry": "B2 (∥ b)", "relative_intensity": 32, "raman_active": true, "kinetic_energy": "Al 58%, S 41%", "motion": "stretches Al–S"}, {"frequency_cm-1": 434, "symmetry": "A1 (∥ c)", "relative_intensity": 10, "raman_active": true, "kinetic_energy": "Al 65%, S 34%", "motion": "stretches Al–S"}, {"frequency_cm-1": 501, "symmetry": "A1 (∥ c)", "relative_intensity": 15, "raman_active": true, "kinetic_energy": "Al 73%, S 27%", "motion": "stretches Al–S"}, {"frequency_cm-1": 519, "symmetry": "B2 (∥ b)", "relative_intensity": 73, "raman_active": true, "kinetic_energy": "Al 53%, S 46%", "motion": "stretches Al–S"}]}, "structure": {"cell": {"a": 3.878, "b": 11.617, "c": 5.583}, "sites": [["Al", "1a", 0, 0, 0], ["Al", "2g", 0, 0.3462, 0.0311], ["Al", "2h", 0.5, 0.1755, 0.5045], ["As", "1c", 0.5, 0, 0.2621], ["As", "2g", 0, 0.178, 0.7641], ["S", "1b", 0, 0.5, 0.8066], ["S", "2h", 0.5, 0.3367, 0.2687]], "relaxed_in": "r²SCAN", "starting_structure": "a calculated one, made by putting other elements into a structure from the Materials Project or the Crystallography Open Database and relaxing it with the learned potential PET-OMat"}, "ground_state": {"method": "r²SCAN", "program": "dft", "energy_above_hull_meV_per_atom": 25, "magnetic_order": "none"}, "notes_on_the_results": {"notes": ["The Born charges, as means over directions and each element's atoms, are 2.33 for Al, −1.87 for As and −2.02 for S. A line's dipole needn't follow from the mean Born charges, since their principal values run from 1.61 to 3.24 for Al and from −3.61 to −1.05 for S."]}, "run_times": {"this_property": ["r²SCAN DFPT Γ-point phonons, permittivity and Born charges with their ground state (11 atoms, 64 k-points, further k-points of its own for the field's response): 47 s on 16 vCPUs (AMD EPYC)."]}}